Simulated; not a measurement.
{"formula": "Ag2AuTe3", "space_group": "Immm", "property": "optical response and colour of a metal", "method": {"name": "r²SCAN", "program": "dft", "known_error": "In our tests on 21 metals, its reflectance near 633 nm missed the measured one by 4 percentage points in the median, but by 19 to 28 in copper, TiN and AuAl₂, and in an earlier test by 38 in VN."}, "notes": ["The spectrum is that of independent particles, without local fields or spin–orbit coupling. The free electrons' damping isn't calculated, but taken as 0.1 eV. The transitions between bands are smeared by 0.1 eV, and their lifetimes, which would smooth peaks and dips, are left out.", "A reflectance is a flat surface's at normal incidence, and the colour is that of its mirror reflection in daylight. They and ε are means over polarisations. The film is free-standing and has that mean ε, and the sunlight is AM1.5G. The sphere is far smaller than the wavelength, and a value for a range is a mean over photon energy. The dip is the lowest clear local minimum from 390 to 750 nm, and its place is only rough.", "r²SCAN puts the filled d bands of Ag too high, so any transitions from them begin too low, in a true metal by some tenths of an eV.", "The lowest plasmon is taken as the first energy at which ε₁ rises through zero with an ε₂ under 2, or under 5 if that zero is sharp. The strongest peak of energy loss can lie far higher."], "values": {"unscreened_plasma_energy_of_free_electrons_eV": 6.02, "least_unscreened_plasma_energy_over_polarisations_eV": 5.17, "polarisation_of_plasmon_and_onset": "along b", "lowest_plasmon_eV": 2.19, "interband_onset_eV": null, "width_of_clear_window_above_plasmon_eV": 0.0, "reflectance_percent": {"450 nm": 37, "550 nm": 25, "633 nm": 73, "650 nm": 77}, "permittivity_at_633_nm": {"ε1": -6.1, "ε2": 3.1}, "dip_in_reflectance": {"wavelength_nm": 530, "reflectance_percent": 20}, "interband_ε2": {"0.5 eV": 119, "0.75 eV": 46, "1 eV": 21, "1.25 eV": 10, "1.5 eV": 4.7, "2 eV": 2.6, "3 eV": 14, "5 eV": 5.6}, "plasmonic_quality_−ε1/ε2_at_633_nm": 2.0, "colour_CIELAB": {"L*": 67, "a*": 38, "b*": 2, "C*": 38}, "sunlight_absorbed_by_an_opaque_piece_percent": 30, "daylight_through_a_10_nm_film_percent": 67, "width_of_hyperbolic_range_eV": 0.0, "absorption_of_a_small_sphere_in_water_um2_per_um3": {"400 to 700 nm": 26, "700 to 1350 nm": 2.5}, "mean_interband_ε2_from_800_to_2500_nm": 32}, "structure": {"cell": {"a": 4.083, "b": 5.832, "c": 12.372}, "sites": [["Ag", "4i", 0, 0, 0.3332], ["Au", "2a", 0, 0, 0], ["Te", "2d", 0.5, 0, 0.5], ["Te", "4j", 0.5, 0, 0.1592]], "relaxed_in": "r²SCAN", "starting_structure": "a calculated one from the Alexandria database"}, "ground_state": {"method": "r²SCAN", "program": "dft", "energy_above_hull_meV_per_atom": 76, "magnetic_order": "none"}, "notes_on_the_results": {"notes": ["The free electrons' plasma energy is 6.02 eV (6.2 along a, 6.6 along b and 5.2 along c). The plasmon is given for light polarised along b, where the crystal conducts best. With the transitions between bands, the lowest plasmon lies at 2.19 eV, where that polarisation's ε₁ rises through zero and ε₂, with the free electrons' part, is 4.1. With such a loss a zero counts only if its width is under a fifth of its energy, and this one's width is 0.41 eV. By axis, the lowest plasmons are: 2.27 eV along a, 2.19 eV along b and 2.25 eV along c.", "Up to 8 eV, the mean ε₂ of the transitions between bands has a local peak of 17 at 3.2 eV. For light polarised along b, the ε₂ of the transitions between bands is already over 1 at 0.3 eV, the lowest energy that is looked at, so no onset is given. It is over 1 at the plasmon, so no clear window, in which it would stay under 1, opens there.", "At 633 nm, depending on the polarisation, it reflects 77% along a, 68% along b and 75% along c, a contrast of 9 points.", "Between 0.5 and 5 eV, a small sphere of it in water absorbs with its most prominent peak at 2.09 eV, where its cross-section for each volume is 73 μm² per μm³ and ε is −3.8 + 2.7i for the polarisation that absorbs most. By 5 eV that cross-section has risen further, to 95. The sphere's plasmon needs ε₁ near −3.5 and a small ε₂.", "From 2.20 eV to 2.26 eV, ε₁ is negative for one polarisation and positive for another. But to count as hyperbolic it has to be larger in size than ε₂ in both, and no such range is 0.05 eV wide. Within that stretch it comes nearest at 2.24 eV, where ε is −0.56 + 2.6i along a, 0.87 + 4.6i along b and −0.30 + 2.9i along c."]}, "run_times": {"this_property": ["r²SCAN single point with independent-particle optics (6 atoms, 432 k-points, 96 bands, k·p interpolation between the k-points): 87 s on 4 vCPUs (AMD EPYC)."]}}